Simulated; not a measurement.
{"step": "Ni(CH3NC(CH3)NCH2)* → Ni* + CH3NC(CH3)NCH2*", "face": "NiSi(111)", "about": "Part of a network of reactions for the thermal atomic layer deposition of NiSi on itself. The slab was cut from the crystal at rev-vdW-DF2's lattice (a = 5.156, b = 3.364, c = 5.600 Å), and is 8.2 Å thick, with its lowest 57% of atoms held and Ni and Si outermost. In rev-vdW-DF2 it had the lowest surface energy, by only 1 to 3%, of 39 endings of 9 low-index faces that aren't polar, each in its smallest cell, at chemical potentials midway between those of the film's equilibria with its two neighbouring solids. In rev-vdW-DF2's tests of this slab with Cl, CO and an adatom, a finer k-mesh than the energies' moved an energy of adsorption by up to 0.01 eV (0.8%), a wider cell (where the site was the same) by 0.009 eV (0.7%), and more held layers by 0.03 eV (2.3%), where the percentages are of those energies' mean size.", "method": "Plane-wave PAW DFT in our DFT code. rev-vdW-DF2 made the structures and vibrations, from starts that learned potentials proposed, and r²SCAN+rVV10, optB88-vdW and RPBE are single points on those structures. optB88-vdW is close kin to rev-vdW-DF2, so their agreement shows little, and RPBE has no dispersion, so it binds large fragments too weakly. A star marks what is adsorbed. Each fragment is alone in its cell on a clean face, where a film that grows is crowded and rough. Energies are electronic, with no zero-point energy unless they say so. The slab is Ni42Si48, with its lowest 51 atoms held, in a cell of 1.16 nm² by 25 Å, with a dipole correction. Its k-mesh is 2×2 shifted for structures and 3×3 shifted for energies, which are extrapolated from a Gaussian smearing of 0.2 eV. Each energy had a search for lower electronic states. rev-vdW-DF2's also tested for a magnet, and the other methods have spin only where it found one. Wavenumbers are with the slab held still, so by the reduced mass the stretch of a bond to one of its atoms is too low, by up to about half where that atom is much the lighter. Reactants and products are each at their lowest found, and apart, from runs that aren't among those timed here. Atoms count as bonded within 1.22 times the sum of their covalent radii plus 0.1 Å, and hollows of different stacking aren't told apart.", "search": "The learned potential PET-MAD began 32 scans, and refined the lowest, which it also tried at 24 other places. Another learned potential climbed from 32 copies of the lowest tops. DFT tried 1 of the lowest paths, and a lower one may exist. Moves between sites and conformers are taken to be faster than the step. One calculator jumped between all these structures, which is the likely cause of any warning on its trajectory's energy.", "known_errors": ["Against 15 barriers of small molecules on Ru, Rh, Ir and NiAl, derived from measurements (three are those of functionals that match molecular beams, one of them RPBE), the mean absolute error was 0.41 eV (46% of the mean size) in rev-vdW-DF2, 0.50 (55%) in r²SCAN+rVV10, 0.35 (39%) in optB88-vdW and 0.16 (18%) in RPBE. On average rev-vdW-DF2 put the 7 from the gas 0.56 eV (77%) too low, the 5 splittings on the surface 0.29 eV (31%) too low and the 3 recombinations 0.28 eV (22%) too high. In rev-vdW-DF2, 29 differences between them of over 0.2 eV (0.87 on average) were 58% off, and 86% had the right sign. So rev-vdW-DF2 missed our pass mark (0.2 eV and 25%, with differences under 50% off and 85% right in sign). RPBE met it. Trends between faces are barely tested. No measured case had a halogen, a precursor or a large ligand, or was on Mo or a silicide.", "In all 26 whole reactions that were checked against tabulated enthalpies (of metal halides, carbonyls and RuO₄), all four methods put the way from the gaseous precursor to the film too far uphill, by a mean 1.6 to 1.9 eV a molecule (47% to 57% of the mean size). Their spread doesn't show this error, and how it's shared among the steps is unknown.", "A random 162 steps were searched again on PET-MAD alone, about three times as hard and from another seed. In rev-vdW-DF2 its top was over 0.1 eV lower (about 14% of a typical barrier) in 24, and that much higher in 11. Only 10 of the lower ones were converged saddles that lead to the products, and those were at most 0.5 eV lower.", "As a test of the program alone, VASP made r²SCAN+rVV10 single points on the same structures for 1099 steps of smaller fragments without spin. Its barriers differed from our DFT code's by a mean 0.004 eV (0.6% of their mean size), and by at most 0.03."], "outcome": "The top is a saddle that was converged on DFT's forces, with a negative curvature along its mode. DFT relaxations from its two sides gave the structures before and after it. Those could stop at 0.05 eV/Å, so either may be a shelf and no true minimum.", "top_above_the_reactants_eV": {"rev-vdW-DF2": 0.81, "r²SCAN+rVV10": 0.83, "optB88-vdW": 0.88, "RPBE": 1.14, "range": "0.33 eV, 36% of their mean size (0.07 eV without RPBE)"}, "reaction_energy_eV": {"rev-vdW-DF2": 0.2, "r²SCAN+rVV10": 0.24, "optB88-vdW": 0.23, "RPBE": 0.39, "range": "0.19 eV, 72% of their mean size (0.04 eV without RPBE)", "signs": "agree"}, "rates": {"about": "By transition-state theory, at kT/h over the highest in free energy of the top and the two sides, with no tunnelling, diffusion or count of equivalent paths. Where two fragments meet, a constant is per site, and is to be multiplied by both coverages. The adsorbate's atoms vibrate harmonically on a rigid slab, with imaginary modes and those under 50 cm⁻¹ raised to that, which understates the entropy of what is loosely bound.", "°C": [200, 300, 400], "forward": {"rev-vdW-DF2_zero_point_change_to_the_top_eV": 0.0, "rev-vdW-DF2_prefactor_over_the_top_at_300_°C_per_s": "7.0e+11", "log10_rate_constant_per_s": {"rev-vdW-DF2": [3.2, 4.7, 5.7], "r²SCAN+rVV10": [3.0, 4.5, 5.6], "optB88-vdW": [2.5, 4.1, 5.3], "RPBE": [-0.3, 1.8, 3.3], "range": [3.5, 2.9, 2.4], "range_without_RPBE": [0.7, 0.6, 0.4]}}, "backward": {"rev-vdW-DF2_zero_point_change_to_the_top_eV": 0.0, "rev-vdW-DF2_prefactor_over_the_top_at_300_°C_per_s": "2.4e+12", "log10_rate_constant_per_s": {"rev-vdW-DF2": [5.8, 7.0, 7.8], "r²SCAN+rVV10": [6.1, 7.2, 8.0], "optB88-vdW": [5.5, 6.7, 7.5], "RPBE": [4.5, 5.8, 6.8], "range": [1.6, 1.4, 1.2], "range_without_RPBE": [0.6, 0.5, 0.5]}}}, "in_rev-vdW-DF2": {"apart": {"Ni(CH3NC(CH3)NCH2)*": "Ni to 2 Ni and 3 Si; C to 1 Si; N to 1 Si", "Ni*": "Ni to 3 Ni and 3 Si", "CH3NC(CH3)NCH2*": "C to 1 Si; N to 1 Si (×2)"}, "along_the_path": {"before": {"eV_against_the_top_on_the_structures_mesh": -0.28, "parting_Ni1–N11_Å": 2.17, "bonded": "Ni to 3 Ni and 3 Si; C to 1 Si; N to 1 Si (×2)"}, "top": {"eV_against_the_top_on_the_structures_mesh": 0.0, "parting_Ni1–N11_Å": 3.02, "bonded": "Ni to 3 Ni and 4 Si; C to 1 Si; N to 1 Si (×2)"}, "after": {"eV_against_the_top_on_the_structures_mesh": -0.24, "parting_Ni1–N11_Å": 3.6, "bonded": "Ni to 5 Ni and 4 Si; C to 1 Si; N to 1 Si (×2)"}}, "at_the_top": {"bonds_to_the_slab_Å": {"Ni1–Si(s)": [2.15, 2.2, 2.38, 2.8], "Ni1–Ni(s)": [2.31, 2.4, 2.41], "C2–Si(s)": [1.99], "N5–Si(s)": [1.81], "N11–Si(s)": [1.89]}, "own_bonds_Å": {"C2–N5": 1.48, "N5–C6": 1.35, "C6–C7": 1.5, "C6–N11": 1.35, "N11–C12": 1.47}, "bader_charge_e": -1.95, "bader_charges_e": {"Ni1": -0.47, "C2": -0.27, "N5": -1.41, "C6": 0.99, "C7": 0.02, "N11": -1.34, "C12": 0.31}, "work_function_eV": {"clean": 4.92, "with_it": 3.7}, "d_band_centre_of_the_bonded_atoms_when_clean_eV": -2.14, "largest_move_of_a_slab_atom_Å": 0.47, "wavenumbers_cm-1": "53 73 94 116 158 195 217 252 257 268 296 310 345 408 505 542 559 648 712 856 948 1003 1011 1083 1099 1131 1145 1168 1339 1359 1375 1390 1412 1436 1443 1453 1468 2885 2919 2938 2986 2997 3002 3031 3069", "structure_Å": "Ni1 0.00 0.00 -0.43; C2 1.33 4.08 1.60; H3 0.42 4.04 2.23; H4 2.10 4.69 2.11; N5 1.84 2.72 1.31; C6 1.71 1.68 2.17; C7 1.20 1.97 3.55; H8 0.11 1.80 3.60; H9 1.40 3.01 3.84; H10 1.67 1.31 4.29; N11 1.98 0.41 1.82; C12 1.80 -0.64 2.83; H13 2.51 -0.53 3.66; H14 0.77 -0.66 3.23; H15 1.99 -1.62 2.36; Si(s) 0.42 -0.08 -3.20; Ni(s) 1.15 -1.68 -1.70; Ni(s) 1.65 1.10 -1.61; Si(s) -0.47 2.13 -0.65; Si(s) -1.01 -1.85 0.03; Ni(s) -2.39 0.29 -0.21; Si(s) 2.29 -0.33 0.10; Si(s) 0.77 4.96 -0.10; Si(s) 2.65 2.64 -0.31"}}, "doubts": ["Some of these results are doubtful; see the notes after them."], "notes_on_the_results": {"doubts": ["On a rigid slab the saddle has no imaginary mode, so its lowest one is left out of the rates."]}, "run_times": ["a search for a fragment's poses with the learned potential PET-MAD (105 atoms): 820 s on 16 vCPUs (AMD EPYC).", "a search for a step's saddles with the learned potential PET-MAD (105 atoms): 1,262 s on 16 vCPUs (Intel Xeon).", "rev-vdW-DF2 search for a saddle and its ends in our DFT code, with the learned potential PET-MAD choosing the steps (105 atoms): 571 s on 16 vCPUs (AMD EPYC).", "rev-vdW-DF2 relaxation of a slab in our DFT code (90 atoms): 40 s on 16 vCPUs (AMD EPYC).", "rev-vdW-DF2 single point on a slab in our DFT code, with a search for lower electronic states, 3 runs (90 to 105 atoms): 27 to 468 s each on 16 vCPUs (AMD EPYC).", "r²SCAN+rVV10 single point on a slab in our DFT code, with a search for lower electronic states, 2 runs (90 to 105 atoms): 126 to 161 s each on 16 vCPUs (AMD EPYC).", "optB88-vdW single point on a slab in our DFT code, with a search for lower electronic states, 2 runs (90 to 105 atoms): 44 to 86 s each on 16 vCPUs (AMD EPYC, Intel Xeon).", "RPBE single point on a slab in our DFT code, with a search for lower electronic states, 2 runs (90 to 105 atoms): 29 to 59 s each on 16 vCPUs (AMD EPYC, Intel Xeon).", "searches for saddles and their ends with a learned potential, and not DFT (105 atoms): 14 s on one shared H100.", "rev-vdW-DF2 force constants of an adsorbate by finite differences in our DFT code, 3 runs (105 atoms): 456 to 1,939 s each on 16 vCPUs (AMD EPYC, Intel Xeon)."]}